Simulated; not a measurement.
{"formula": "Mg2FeO4", "space_group": "Cmmm", "property": "infrared spectrum", "method": {"name": "r²SCAN+U (U = 2.5 eV on Fe), from the harmonic vibrations at Γ and the Born charges, with those charges from Berry phases, and with the electronic permittivity in HSE06", "program": "dft", "known_error": "In our tests of r²SCAN on 200 measured infrared and Raman lines of 41 crystals, half of the frequencies were within 1.6% and nine in ten within 7%, soft ones worst, but no intensity was compared with a measurement; none of those tests was on a magnet."}, "notes": ["In our tests HSE06's electronic permittivity was 5% below the measured one in MnO, and 7 to 25% below PBEsol+U's in four oxides.", "By symmetry, the optical modes are 2Ag + 2B1g + B2g + B3g, seen in Raman spectra alone; 3B1u + 4B2u + 4B3u, seen in infrared spectra alone; and Au, seen in neither.", "Only a few kinds of bond are examined in naming a mode's motion, so it may also stretch others.", "The lines are at their harmonic, transverse frequencies. Stability away from Γ wasn't calculated. Intensities are areas, averaged over directions and for a mole of the formula as it's written. A relative one has the largest as 100, and is null where symmetry forbids the line. Brackets give the direction of the field that is absorbed. Only the main shares of the kinetic energy are given.", "The remaining notes are on the crystal's structure and ground state.", "In our tests on oxides, the gap in r²SCAN with a U missed measured ones by 0.5 eV on average, and was about as often too wide as too narrow.", "r²SCAN+U can choose the wrong magnetic order, or give one to a crystal that really has none."], "structure": {"cell": {"a": 5.966, "b": 8.188, "c": 2.919}, "sites": [["Mg", "4e", 0.25, 0.25, 0], ["Fe", "2c", 0.5, 0, 0.5], ["O", "4g", 0.2914, 0, 0], ["O", "4j", 0, 0.2725, 0.5]], "relaxed_in": "r²SCAN+U (U = 2.5 eV on Fe)", "starting_structure": "a calculated one from the Alexandria database"}, "values": {"infrared_active_lines": 11, "strongest_line_cm-1": 456, "its_intensity_km_per_mol": 1380, "total_intensity_km_per_mol": 4070, "highest_polar_longitudinal_frequency_cm-1": 741, "lines": [{"frequency_cm-1": 194, "symmetry": "B3u (∥ a)", "relative_intensity": 2, "raman_active": false, "kinetic_energy": "Mg 67%, Fe 23%"}, {"frequency_cm-1": 266, "symmetry": "B1u (∥ c)", "relative_intensity": 4, "raman_active": false, "kinetic_energy": "Mg 52%, Fe 34%"}, {"frequency_cm-1": 267, "symmetry": "Au", "relative_intensity": null, "raman_active": false, "kinetic_energy": "Mg 100%"}, {"frequency_cm-1": 310, "symmetry": "B2u (∥ b)", "relative_intensity": 2, "raman_active": false, "kinetic_energy": "Mg 74%, Fe 26%"}, {"frequency_cm-1": 382, "symmetry": "B3u (∥ a)", "relative_intensity": 16, "raman_active": false, "kinetic_energy": "Mg 78%, O 18%"}, {"frequency_cm-1": 391, "symmetry": "B1g", "relative_intensity": null, "raman_active": true, "kinetic_energy": "O 100%"}, {"frequency_cm-1": 402, "symmetry": "B3g", "relative_intensity": null, "raman_active": true, "kinetic_energy": "O 100%"}, {"frequency_cm-1": 452, "symmetry": "B2u (∥ b)", "relative_intensity": 57, "raman_active": false, "kinetic_energy": "Mg 74%, O 23%"}, {"frequency_cm-1": 456, "symmetry": "B1u (∥ c)", "relative_intensity": 100, "raman_active": false, "kinetic_energy": "O 65%, Fe 18%, Mg 17%"}, {"frequency_cm-1": 460, "symmetry": "B3u (∥ a)", "relative_intensity": 32, "raman_active": false, "kinetic_energy": "O 77%, Mg 21%"}, {"frequency_cm-1": 465, "symmetry": "B2g", "relative_intensity": null, "raman_active": true, "kinetic_energy": "O 100%", "motion": "stretches Fe–O"}, {"frequency_cm-1": 490, "symmetry": "Ag", "relative_intensity": null, "raman_active": true, "kinetic_energy": "O 100%", "motion": "stretches Fe–O"}, {"frequency_cm-1": 503, "symmetry": "B1u (∥ c)", "relative_intensity": 30, "raman_active": false, "kinetic_energy": "O 82%", "motion": "stretches Fe–O"}, {"frequency_cm-1": 574, "symmetry": "B2u (∥ b)", "relative_intensity": 16, "raman_active": false, "kinetic_energy": "O 80%"}, {"frequency_cm-1": 585, "symmetry": "B1g", "relative_intensity": null, "raman_active": true, "kinetic_energy": "O 100%"}, {"frequency_cm-1": 613, "symmetry": "Ag", "relative_intensity": null, "raman_active": true, "kinetic_energy": "O 100%", "motion": "stretches Fe–O"}, {"frequency_cm-1": 618, "symmetry": "B3u (∥ a)", "relative_intensity": 12, "raman_active": false, "kinetic_energy": "O 57%, Fe 39%", "motion": "stretches Fe–O"}, {"frequency_cm-1": 628, "symmetry": "B2u (∥ b)", "relative_intensity": 23, "raman_active": false, "kinetic_energy": "O 58%, Fe 26%, Mg 16%", "motion": "stretches Fe–O"}]}, "ground_state": {"method": "r²SCAN+U", "program": "dft", "energy_above_hull_meV_per_atom": 65, "magnetic_order": "antiferromagnetic"}, "notes_on_the_results": {"notes": ["The Born charges, as means over directions and each element's atoms, are 1.95 for Mg, 2.96 for Fe and −1.72 for O. A line's dipole needn't follow from the mean Born charges, since their principal values run from 0.89 to 3.05 for Mg, from 1.29 to 4.65 for Fe and from −2.73 to −1.12 for O."]}, "run_times": {"this_property": ["r²SCAN+U finite-difference Γ-point phonons with their ground state (14 atoms, 128 k-points, spin-polarised): 3.1 min on 16 vCPUs (Intel Xeon).", "r²SCAN+U single point with Berry-phase polarisation, 4 runs (14 atoms, 180 k-points, spin-polarised): 18 to 41 s each on 4 vCPUs (Intel Xeon), summing to 2.2 min.", "r²SCAN+U single point with Berry-phase polarisation, 7 runs (14 atoms, 180 k-points, spin-polarised): 15 to 63 s each on 16 vCPUs (Intel Xeon), summing to 4.4 min.", "HSE06 single point (14 atoms, 36 k-points, spin-polarised): 55 s on 16 vCPUs (AMD EPYC).", "HSE06 DFPT permittivity and Born charges with their ground state (14 atoms, 36 k-points, further k-points of its own for the field's response, spin-polarised): 4.6 min on 16 vCPUs (Intel Xeon).", "Together these used 3.6 vCPU-hours."]}}